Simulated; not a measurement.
{"reaction": "AgCl(CO) → AgCl + CO", "what": "Loss of CO from carbonylchlorosilver as a neutral molecule, in the gas", "ligands": {"CO": "carbonyl"}, "about": "Each species is calculated as one uncharged molecule in vacuum, in its lowest form found, whatever its form in a real solid, liquid or vapour. Molecules are chosen to fill series, and some have never been made.", "series": ["Loss of CO from MCl(CO) as a neutral molecule, in the gas", "Loss of L from AgClL as a neutral molecule, in the gas"], "method": {"program": "The DFT code, in Gaussian basis sets, with all electrons and scalar relativity (X2C).", "structures": "Shapes, conformers and spins were searched with the learned potential OrbMol-v2. The lowest few of each spin were then relaxed in PBE0-D3(BJ), which also gave the harmonic vibrations. That used x2c-TZVPPall on C and H, and the energies' basis on other atoms.", "energies": "Single points on those structures, each with a search for lower electronic states, in x2c-TZVPPall (quadruple zeta from K on) with added diffuse functions, and with no counterpoise correction. Open shells are unrestricted, and so is a singlet where that lowers it. Each species has the spin that is lowest in ωB97M-V, which is the main method. ωB97M(2) is a double hybrid. Its second-order term can fail badly for a partly filled d shell, above all in the first row.", "CCSD(T)": "On restricted Hartree–Fock orbitals, in x2c-TZVPPall, plus MP2's change on going to x2c-QZVPPall with added diffuse functions. Hf to Hg instead have cc-pwCVTZ-PP and cc-pwCVQZ-PP, with core potentials. The valence is correlated, with any shells just under it, and the rest is frozen. It isn't extrapolated to a complete basis.", "thermal_terms": "An ideal gas at 1 bar, of rigid rotors with PBE0-D3(BJ)'s unscaled harmonic vibrations. The entropy of modes under about 100 cm⁻¹ is damped by Grimme's formula. Only one conformer counts, so entropies and free energies of floppy molecules are rough. All the methods share these terms, and the spin–orbit shift.", "charges_and_bond_orders": "Intrinsic charges and spin populations come from the DFT code's own form of intrinsic atomic orbitals, and bond orders are Wiberg–Mayer indices in similar orbitals.", "spin_orbit_coupling": "Its shift is that of self-consistent two-component PBE0, in a triple-zeta basis with spin–orbit core potentials on heavy atoms. A light degenerate radical has its first-order lowering instead, and a free F, Cl or Br atom has its hydride's shift plus that lowering (an atom's from the DFT code's built-in PBE atom)."}, "check_against_measurements": "This reaction counts as unchecked, as the check had too few cases like it. On 25 measured binding enthalpies of neutral ligands (mostly CO on transition metals, and amines and ethers on group 13), ωB97M-V is off by a mean of 13 kJ/mol (12%), and misses the marks that were set beforehand.", "check_of_the_search": "Of 139 random reactions that were searched again, with 2.5 times the effort and other random starts, 0 of 263 species and 2 of 32 saddles came out over 4 kJ/mol lower. The largest fall in a barrier was 41 kJ/mol (13%). The reaction enthalpies moved by a mean of 0.1 kJ/mol (0.04%). That leaves out 1 whose repeat hadn't ended.", "products_less_reactants": {"enthalpy_at_298_K_kJ_per_mol": {"ωB97M-V": 93.4, "PBE0-D3(BJ)": 114.4, "r²SCAN-D4": 136.5, "ωB97M(2)": 110.0, "CCSD(T)": 107.5}, "agreement": "The 5 values agree on its sign. They span 43 kJ/mol, or 46% of ωB97M-V's.", "its_parts_kJ_per_mol": {"ωB97M-V electronic energy": 98.3, "spin–orbit shift": 0.5, "PBE0-D3(BJ) zero-point energy": -6.9, "heating to 298 K": 1.4}, "PBE0-D3(BJ)_entropy_at_298_K_J_per_mol_K": 142, "ωB97M-V_Gibbs_energy_at_1_bar_kJ_per_mol": {"298 K": 51, "500 K": 21, "700 K": -9}, "D3(BJ)_dispersion's_part_of_PBE0's_value_kJ_per_mol": 3.8}, "the_broken_bond_in_PBE0-D3(BJ)": {"ligand": "CO", "distances_Å": {"Ag–C": 1.989}, "bond_order": 0.55, "relaxed_force_constant_N_per_m": 164, "ligand's_intrinsic_charge_e": 0.04, "ligand's_Bader_charge_e": 0.05, "electronic_energy_to_part_the_unrelaxed_fragments_kJ_per_mol": 120, "their_relaxation_afterwards_kJ_per_mol": {"the rest": -1, "the ligand": 0}}, "ceilings_on_the_rate": {"method": "A rough ceiling, as no path was searched: the equilibrium constant, times the rate at which the two products would rejoin if every collision of hard spheres 5 Å across did so, and at most kT/h. A barrier to rejoining, a change of spin or the need to line up makes the real rate lower, perhaps by powers of ten. It's the forward rate alone, in the high-pressure limit, so a small molecule at a reactor's pressure can be far slower, and a surface far faster. The rates aren't checked against measurements, and an error of 10 kJ/mol changes one 8-fold at 300 °C. The methods share their entropies, whose error can be tenfold too, and isn't in the spread.", "200 °C": {"log10_of_the_rate_per_s": {"ωB97M-V": 7.1, "PBE0-D3(BJ)": 4.8, "r²SCAN-D4": 2.4, "ωB97M(2)": 5.3, "CCSD(T)": 5.6}, "spread_across_methods_in_powers_of_ten": 4.8, "in_ωB97M-V": {"set_by": "the products' parting", "ΔH_kJ_per_mol": 92, "log10_of_the_prefactor_of_exp(−ΔH/RT)_per_s": 17.3}}, "300 °C": {"log10_of_the_rate_per_s": {"ωB97M-V": 8.9, "PBE0-D3(BJ)": 7.0, "r²SCAN-D4": 5.0, "ωB97M(2)": 7.4, "CCSD(T)": 7.7}, "spread_across_methods_in_powers_of_ten": 3.9, "in_ωB97M-V": {"set_by": "the products' parting", "ΔH_kJ_per_mol": 91, "log10_of_the_prefactor_of_exp(−ΔH/RT)_per_s": 17.2}}, "400 °C": {"log10_of_the_rate_per_s": {"ωB97M-V": 10.2, "PBE0-D3(BJ)": 8.6, "r²SCAN-D4": 6.8, "ωB97M(2)": 8.9, "CCSD(T)": 9.1}, "spread_across_methods_in_powers_of_ten": 3.3, "in_ωB97M-V": {"set_by": "the products' parting", "ΔH_kJ_per_mol": 90, "log10_of_the_prefactor_of_exp(−ΔH/RT)_per_s": 17.1}}}, "species": [{"species": "AgCl(CO)", "name": "carbonylchlorosilver", "formula": "CAgClO", "spin": "singlet", "starts_relaxed": {"by the learned potential": 32, "by DFT, until clearly higher": 3}, "in_PBE0-D3(BJ)": {"bonds_to_the_centre": [{"ligand": "Cl", "count": 1, "distances_Å": {"Ag–Cl": 2.255}, "bond_order": 0.53, "relaxed_force_constant_N_per_m": 207, "ligand's_intrinsic_charge_e": -0.65}, {"ligand": "CO", "count": 1, "distances_Å": {"Ag–C": 1.989}, "bond_order": 0.55, "relaxed_force_constant_N_per_m": 164, "ligand's_intrinsic_charge_e": 0.04}], "angles_degrees": {"C–Ag–Cl": [180]}, "centre's_charge_e": {"intrinsic": 0.61, "Bader": 0.54}, "dipole_moment_D": 5.66, "highest_filled_level_eV": -7.72, "orbital_gap_eV": 5.13, "zero_point_energy_kJ_per_mol": 22.2, "entropy_at_298_K_J_per_mol_K": 301, "strongest_harmonic_infrared_bands_[cm⁻¹,km/mol]": [[310, 45], [401, 2], [2252, 534]], "atoms_Å": "Ag 0.000 0.000 0.000; Cl -1.785 0.659 1.209; C 1.575 -0.582 -1.066; O 2.463 -0.910 -1.668"}}, {"species": "AgCl", "name": "silver monochloride", "formula": "AgCl", "spin": "singlet", "spins_tried": ["singlet", "triplet"], "starts_relaxed": {"by the learned potential": 14, "by DFT, until clearly higher": 2}, "in_PBE0-D3(BJ)": {"bonds_to_the_centre": [{"ligand": "Cl", "count": 1, "distances_Å": {"Ag–Cl": 2.289}, "bond_order": 0.68, "relaxed_force_constant_N_per_m": 175, "ligand's_intrinsic_charge_e": -0.62}], "centre's_charge_e": {"intrinsic": 0.62, "Bader": 0.56}, "dipole_moment_D": 5.67, "highest_filled_level_eV": -7.58, "orbital_gap_eV": 4.43, "zero_point_energy_kJ_per_mol": 2.0, "entropy_at_298_K_J_per_mol_K": 246, "strongest_harmonic_infrared_bands_[cm⁻¹,km/mol]": [[333, 19]], "atoms_Å": "Ag 0.000 0.000 0.000; Cl 0.054 0.846 2.126"}}, {"species": "CO", "name": "carbon monoxide", "formula": "CO", "smiles": "[C-]#[O+]", "spin": "singlet"}], "run_times": ["search over shapes, conformers and spins, with the learned potential OrbMol-v2, 3 runs (2 to 4 atoms): 11 to 27 s each on 4 vCPUs (AMD EPYC, Intel Xeon).", "PBE0-D3(BJ) relaxations and vibrations, in the DFT code, 3 runs (2 to 4 atoms): 6 to 212 s each on 4 vCPUs (AMD EPYC).", "single points in four functionals, with PBE0's charges and bond orders, in the DFT code, 3 runs (2 to 4 atoms): 9 to 43 s each on 4 vCPUs (AMD EPYC).", "PBE0 single points without and with spin–orbit coupling, in the DFT code, 3 runs (2 to 4 atoms): 3 to 7 s each on 4 vCPUs (AMD EPYC).", "CCSD(T) in a triple-zeta basis, and MP2 in a quadruple-zeta one, in the DFT code (4 atoms): 18 s on 8 vCPUs (AMD EPYC).", "CCSD(T) in a triple-zeta basis, and MP2 in a quadruple-zeta one, in the DFT code, 2 runs (2 atoms): 3 to 10 s each on 4 vCPUs (AMD EPYC).", "PBE0-D3(BJ) single points of the two unrelaxed fragments, in the DFT code (2 atoms): 7 s on 4 vCPUs (AMD EPYC)."]}